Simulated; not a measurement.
{"formula": "KAgTcCl6", "space_group": "P-31c", "property": "band gap", "method": {"name": "HSE06, without phonons or spin–orbit coupling", "program": "dft", "known_error": "In our one test on a magnet of a 4d or 5d metal HSE06's gap was about 2 eV wider than the measured one, and in 44 magnetic insulators of 3d metals it missed by 0.7 eV on average."}, "notes": ["Whether the gap is direct is judged in the zone of the magnetic cell, which is twice as large as the crystal's primitive cell and folds its bands.", "Excitations within a partly filled d shell can absorb light far below this gap.", "The remaining notes are on the crystal's structure and ground state.", "r²SCAN+rVV10 can choose the wrong magnetic order, or give one to a crystal that really has none."], "values": {"band_gap_eV": 2.63, "gap_type": "direct", "least_direct_gap_eV": 2.63}, "structure": {"cell": {"a": 6.772, "c": 12.437}, "sites": [["K", "2b", 0, 0, 0], ["Ag", "2c", "1/3", "2/3", 0.25], ["Tc", "2d", "2/3", "1/3", 0.25], ["Cl", "12i", 0.041, 0.3911, 0.6397]], "relaxed_in": "r²SCAN+rVV10", "starting_structure": "a calculated one from the Alexandria database"}, "ground_state": {"method": "r²SCAN+rVV10", "program": "dft", "energy_above_hull_meV_per_atom": 50, "band_gap_eV": 1.51, "magnetic_order": "antiferromagnetic"}, "run_times": {"this_property": ["HSE06 single point with band energies (36 atoms, 6 k-points, bands at 8 k-points, spin-polarised): 3.7 min on 32 vCPUs (Intel Xeon)."]}}